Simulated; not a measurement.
{"formula": "Hf2Ni2AlBi", "space_group": "I-42d", "property": "refractive index and optical absorption", "method": {"name": "r²SCAN by independent particles, moved to HSE06's gap, without excitons, local fields, phonons or spin–orbit coupling", "program": "dft", "known_error": "In our tests on 54 crystals with direct gaps over 1.2 eV, it missed the refractive index measured below the gap by 3% on average, while Abbe numbers were about a quarter too high, and absorption near the edge was often only half the measured."}, "notes": ["If p, d or f levels of Bi form a band edge, spin–orbit coupling mixes them, which can brighten a weak or forbidden transition, though not one that parity forbids.", "The onsets share the error of HSE06's gap. In our tests on eight compounds of Cr, Fe, Co or Ni without moments, HSE06's gap was always wider than the measured one, by 0.5 to 2.3 eV, about as much as it lay above plain r²SCAN's.", "The remaining notes are on the crystal's structure and ground state.", "Without spin–orbit coupling, the gap in r²SCAN of a compound of Pb, Bi or Po can be far wider than the real one, as it is in PbTe and Bi₂Te₃."], "structure": {"cell": {"a": 6.054, "c": 12.095}, "sites": [["Hf", "8c", 0, 0, 0.242], ["Ni", "8d", 0.2377, 0.25, 0.125], ["Al", "4a", 0, 0, 0], ["Bi", "4b", 0, 0, 0.5]], "relaxed_in": "r²SCAN", "starting_structure": "a calculated one from the Open Quantum Materials Database"}, "values": {"refractive_index_at_long_wavelengths": 4.55, "electronic_permittivity": 20.7, "refractive_index_at_589_nm": 4.56, "refractive_index_at_589_nm_by_polarisation": {"across c": 4.49, "along c": 4.71}, "birefringence_at_long_wavelengths": 0.038, "birefringence_at_589_nm": 0.218, "abbe_number": null, "onset_of_direct_absorption_at_1_per_μm_eV": 0.88, "onset_above_band_gap_eV": 0.37, "onset_of_direct_absorption_at_10_per_μm_eV": 1.35, "direct_absorption_at_589_nm_per_μm": 49, "efficiency_of_an_ideal_solar_cell_0.5_μm_thick_by_direct_absorption_percent": 12.0}, "ground_state": {"method": "r²SCAN", "program": "dft", "energy_above_hull_meV_per_atom": 4, "magnetic_order": "none"}, "notes_on_the_results": {"notes": ["Every transition is moved down by 0.03 eV, which makes the least direct gap 0.52 eV, as in HSE06. That is also its band gap.", "The transition across r²SCAN's least direct gap, at Γ, is forbidden or nearly so: its Kane energy 2|p|²/m is under 0.01 eV. The first transition at that point whose mean Kane energy is 1 eV or more lies 1.34 eV higher.", "Direct absorption that is under 1 per μm, but can still matter in a thick piece, begins at the least direct gap of 0.52 eV.", "The polarisations' onsets lie close together: their spread, from where one reaches 1 per μm to where all do, is 0.03 eV.", "Up to 8 eV, the mean ε₂, smoothed by 0.1 eV, has peaks of 21 at 1.9 eV and 25 at 3.4 eV.", "Light of 589 nm lies above the direct gap, so the index there is the real part of a complex one, which we haven't tested and which can change fast with the wavelength. The mean index doesn't rise from 656 nm to 486, where it is 4.96 and 4.45, so it has no Abbe number.", "Sunlight (AM1.5G) offers 66.3 mA/cm² above the band gap of 0.52 eV, of which a film 500 nm thick on a mirror, with no reflection at its front, absorbs 51.9. With only the radiative loss of a perfect absorber with that gap, a film's efficiency would be 12.0%."]}, "run_times": {"this_property": ["HSE06 single point with band energies (12 atoms, 75 k-points, bands at 6 k-points): 47 s on 16 vCPUs (AMD EPYC).", "r²SCAN single point with independent-particle optics (12 atoms, 147 k-points, 190 bands, k·p interpolation between the k-points): 1.9 min on 4 vCPUs (AMD EPYC).", "r²SCAN single point with independent-particle optics (12 atoms, 147 k-points, 1 k-point for the optics, 57 empty bands): 43 s on 4 vCPUs (AMD EPYC).", "Together these used 23 vCPU-minutes."]}}